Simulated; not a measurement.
{"formula": "YbY2Se4", "space_group": "Pnma", "property": "electric field gradients and quadrupole couplings", "method": {"name": "r²SCAN+rVV10", "program": "dft", "known_error": "In our tests on 74 crystals, 83 quadrupole couplings of various elements lay typically 10% from the measured ones, and within 25% four times in five, though small ones can be far off."}, "notes": ["The gradients are for atoms at rest. Vzz is the tensor's principal value of largest size. A site's number counts its element's sites in the structure's order.", "Spin–orbit coupling is left out, which can move the gradients at and beside Yb. In our tests it moved some heavy elements' by next to nothing, and Bi's in Bi₂Se₃ by over half.", "The remaining notes are on the crystal's structure and ground state.", "r²SCAN binds trivalent Yb too weakly, by about 0.6 eV for each Yb atom beyond its usual error, and divalent YbCl₂ by 0.4, in our tests against measurement."], "caution": "Some of these results are doubtful; see the notes after them.", "structure": {"cell": {"a": 13.396, "b": 4.008, "c": 13.605}, "sites": [["Yb", "4c", 0.1302, 0.25, 0.0844], ["Y", "4c", 0.3528, 0.25, 0.2997], ["Y", "4c", 0.3912, 0.25, 0.9204], ["Se", "4c", 0.0274, 0.25, 0.8867], ["Se", "4c", 0.246, 0.25, 0.4805], ["Se", "4c", 0.2856, 0.25, 0.736], ["Se", "4c", 0.466, 0.25, 0.1205]], "relaxed_in": "r²SCAN+rVV10", "starting_structure": "a calculated one from the Materials Project"}, "values": {"sites": {"Yb": {"Vzz_1e21_V_per_m2": null}, "Y1": {"Vzz_1e21_V_per_m2": 0.84, "asymmetry": 0.17}, "Y2": {"Vzz_1e21_V_per_m2": 2.08, "asymmetry": 0.38}, "Se1": {"Vzz_1e21_V_per_m2": -3.02, "asymmetry": 0.22, "Vzz_axis": "towards a neighbouring Yb"}, "Se2": {"Vzz_1e21_V_per_m2": -3.68, "asymmetry": 0.06, "Vzz_axis": "towards a neighbouring Y"}, "Se3": {"Vzz_1e21_V_per_m2": -2.5, "asymmetry": 0.43, "Vzz_axis": "at 62° to its shortest bond (to Y)"}, "Se4": {"Vzz_1e21_V_per_m2": -3.77, "asymmetry": 0.3, "Vzz_axis": "along b"}}}, "ground_state": {"method": "r²SCAN+rVV10", "program": "dft", "energy_above_hull_meV_per_atom": 0, "magnetic_order": "none"}, "notes_on_the_results": {"notes": ["In 10²¹ V/m², Vzz comes out as −3.73 (asymmetry 0.79) at Yb. That isn't given as a value, since the f shell may be partly filled, and this calculation can't be relied on for which of its orbitals are filled.", "By Löwdin's projections, Se1's p orbital along the axis of Vzz holds 1.60 electrons, and the two across it 1.56 each on average; Se2's p orbital along the axis of Vzz holds 1.58 electrons, and the two across it 1.56 each on average; Se4's p orbital along the axis of Vzz holds 1.62 electrons, and the two across it 1.59 each on average. These counts move charge from anions to cations, so they compare only between sites with like neighbours, and to about 0.03 electron. In our tests an imbalance of under 0.2 electron followed the gradient poorly.", "At Y1 and Y2, a coarser mesh of k-points may change the gradient by up to a quarter, or by 0.04 × 10²¹ V/m² where it is small.", "The remaining notes are on the crystal's structure and ground state.", "Learned potentials relaxed some other structures of this formula and put them higher, and DFT didn't calculate them, so one may still be lower.", "r²SCAN puts ytterbium's filled 4f states too high, which often closes a gap. In that functional the crystal's electrons nearly fill whole bands, so the real one may well be a semiconductor.", "Spin–orbit coupling takes the ground state's density of states at the Fermi level from 0.38 to 0.00 per eV per atom."]}, "run_times": {"this_property": ["r²SCAN+rVV10 single point with electric field gradients, 2 runs (28 atoms): 49 s (90 k-points) and 83 s (144 k-points) on 16 vCPUs (AMD EPYC).", "r²SCAN+rVV10 single point (28 atoms, 126 k-points): 1.9 min on 16 vCPUs (AMD EPYC).", "Together these used 65 vCPU-minutes."]}}